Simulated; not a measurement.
{"formula": "MoPd5Au4", "space_group": "P4/mmm", "property": "Bader charges", "method": {"name": "r²SCAN, with Bader's analysis of the density", "program": "our DFT code", "known_error": "In our tests on over 100 crystals, our DFT code's and VASP's mean charges of an element differed by 0.01 e in the median, and by about 0.3 e at most, in perchlorates, where our DFT code's match a calculation with all the electrons."}, "notes": ["Sites are numbered by element in the order of the structure's list, and are given only where an element's atoms differ by 0.05 e or more.", "A Bader charge is not an oxidation state: in a salt it's usually smaller, and in an alloy it also counts how the atoms share the space.", "Our own script averages the atoms' charges, and gives any maximum of the density on a bond between two like atoms of a non-metal or metalloid to those atoms.", "Electrons between the atoms, as in an electride, count as an atom's unless the density has a maximum there.", "The values leave out spin–orbit coupling."], "values": {"mean_charges_e": {"Mo": 0.78, "Pd": -0.08, "Au": -0.09}, "charges_of_unlike_sites_e": {"Pd1": 0.07, "Pd2": -0.31, "Pd3": 0.07}, "mean_basin_volumes_Å3": {"Mo": 13.8, "Pd": 15.3, "Au": 17.2}}, "structure": {"cell": {"a": 2.81, "c": 20.149}, "sites": [["Mo", "1a", 0, 0, 0], ["Pd", "1d", 0.5, 0.5, 0.5], ["Pd", "2h", 0.5, 0.5, 0.0929], ["Pd", "2h", 0.5, 0.5, 0.2981], ["Au", "2g", 0, 0, 0.1975], ["Au", "2g", 0, 0, 0.3991]], "relaxed_in": "r²SCAN", "starting_structure": "a calculated one from the Alexandria database"}, "ground_state": {"method": "r²SCAN", "program": "our DFT code", "energy_above_hull_meV_per_atom": 11, "magnetic_order": "none"}, "run_times": {"this_property": ["Our DFT code, r²SCAN single point with Bader charges (10 atoms, 676 k-points): 38 s on 4 vCPUs (AMD EPYC)."]}}